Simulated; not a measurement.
{"formula": "Rh2CuSn", "space_group": "P4/mmm", "property": "optical response and colour of a metal", "method": {"name": "r²SCAN", "program": "dft", "known_error": "In our tests on 21 metals, its reflectance near 633 nm missed the measured one by 4 percentage points in the median, but by 19 to 28 in copper, TiN and AuAl₂, and in an earlier test by 38 in VN."}, "notes": ["The spectrum is that of independent particles, without local fields or spin–orbit coupling. The free electrons' damping isn't calculated, but taken as 0.1 eV. The transitions between bands are smeared by 0.1 eV, and their lifetimes, which would smooth peaks and dips, are left out.", "A reflectance is a flat surface's at normal incidence, and the colour is that of its mirror reflection in daylight. They and ε are means over polarisations. The film is free-standing and has that mean ε, and the sunlight is AM1.5G. The sphere is far smaller than the wavelength, and a value for a range is a mean over photon energy.", "r²SCAN puts the filled d bands of Cu too high, so any transitions from them begin too low, in a true metal by some tenths of an eV.", "The lowest plasmon is taken as the first energy at which ε₁ rises through zero with an ε₂ under 2, or under 5 if that zero is sharp. The strongest peak of energy loss can lie far higher. Over 8 eV ε₁ often grazes zero, so the plasmon can be many eV wide, and another zero could have counted. Its energy hasn't been tested against measurement."], "values": {"unscreened_plasma_energy_of_free_electrons_eV": 3.71, "least_unscreened_plasma_energy_over_polarisations_eV": 3.54, "polarisation_of_plasmon_and_onset": "along c", "lowest_plasmon_eV": 18.11, "interband_onset_eV": null, "reflectance_percent": {"450 nm": 51, "550 nm": 51, "633 nm": 53, "650 nm": 53}, "permittivity_at_633_nm": {"ε1": 1.0, "ε2": 20}, "interband_ε2": {"0.5 eV": 37, "0.75 eV": 28, "1 eV": 32, "1.25 eV": 29, "1.5 eV": 26, "2 eV": 20, "3 eV": 13, "5 eV": 6.6}, "colour_CIELAB": {"L*": 77, "a*": 1, "b*": 0, "C*": 1}, "sunlight_absorbed_by_an_opaque_piece_percent": 45, "daylight_through_a_10_nm_film_percent": 24, "width_of_hyperbolic_range_eV": 0.0, "absorption_of_a_small_sphere_in_water_um2_per_um3": {"400 to 700 nm": 15, "700 to 1350 nm": 5.0}, "mean_interband_ε2_from_800_to_2500_nm": 29}, "structure": {"cell": {"a": 4.298, "c": 3.172}, "sites": [["Rh", "2e", 0, 0.5, 0.5], ["Cu", "1a", 0, 0, 0], ["Sn", "1c", 0.5, 0.5, 0]], "relaxed_in": "r²SCAN", "starting_structure": "a calculated one from the Open Quantum Materials Database"}, "ground_state": {"method": "r²SCAN", "program": "dft", "energy_above_hull_meV_per_atom": 100, "magnetic_order": "none"}, "notes_on_the_results": {"notes": ["The free electrons' plasma energy is 3.71 eV (3.5 across c and 4.0 along c). The plasmon is given for light polarised along c, where the crystal conducts best. That polarisation's ε₁ first rises through zero at 0.71 eV, but with an ε₂ of 22 that is too damped to count as a plasmon. The lowest zero that is sharp, or has little loss, is the plasmon at 18.11 eV.", "Up to 8 eV, the mean ε₂ of the transitions between bands has a local peak of 8.4 at 6.0 eV. For light polarised along c, the ε₂ of the transitions between bands is already over 1 at 0.3 eV, the lowest energy that is looked at, so no onset is given. A clear window, in which it stays under 1 just above the plasmon, is looked for only where the plasmon lies under 5 eV.", "The absorption of a small sphere of it in water has no strong, clear peak between 0.5 and 5 eV, but rises to 48 μm² per μm³ by 5 eV. The sphere's plasmon needs ε₁ near −3.5 and a small ε₂.", "From 2.74 eV to 3.14 eV, ε₁ is negative for one polarisation and positive for another, and that is the widest of several such stretches. But to count as hyperbolic it has to be larger in size than ε₂ in both, and no such range is 0.05 eV wide. Within that stretch it comes nearest at 3.01 eV, where ε is −3.1 + 13i across c and 0.41 + 13i along c.", "The remaining notes are on the crystal's structure and ground state.", "The crystal lies 100 meV per atom above another structure of this formula, a measured one (COD 1525353) in space group Fm-3m."]}, "run_times": {"this_property": ["r²SCAN single point with independent-particle optics (4 atoms, 980 k-points, 490-point k-mesh for the optics, 63 bands, k·p interpolation between the k-points): 52 s on 4 vCPUs (Intel Xeon)."]}}